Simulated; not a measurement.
{"formula": "MgB7", "space_group": "Imma", "property": "band gap", "method": {"name": "HSE06, without phonons or spin–orbit coupling, but for the values that name the coupling", "program": "dft", "known_error": "In our tests on 150 semiconductors to which it gave 1 to 4 eV, HSE06 missed the measured gap by 0.3 eV on average, and was up to about 1 eV too narrow in ionic ones."}, "notes": ["HSE06's band edges were sought on its k-mesh, at points where the ground state's bands lie at or near their edges, and where its own levels pointed to a narrower gap. So a place that symmetry doesn't fix is usually taken from those bands, and is only rough.", "Coordinates of k are in the reciprocal axes of the conventional cell."], "structure": {"cell": {"a": 5.957, "b": 10.436, "c": 8.1}, "sites": [["Mg", "4c", 0.25, 0.25, 0.25], ["Mg", "4e", 0, 0.25, 0.6348], ["B", "8h", 0, 0.0825, 0.1761], ["B", "8h", 0, 0.1411, 0.3843], ["B", "8h", 0, 0.1662, 0.9755], ["B", "16j", 0.1557, 0.0637, 0.8368], ["B", "16j", 0.2468, 0.078, 0.0447]], "relaxed_in": "r²SCAN", "starting_structure": "a measured one from the Crystallography Open Database"}, "values": {"band_gap_eV": 2.16, "gap_type": "indirect", "valence_top_at": "near k = (0.17, 1, 0)", "conduction_bottom_at": "zone-boundary point k = (0.5, 0, 0.5)", "least_direct_gap_eV": 2.47, "least_direct_gap_at": "near k = (0.21, 0, 0.1)", "band_gap_with_spin_orbit_eV": 2.16}, "measured": ["Measured: band gap 1.9 eV (single crystal, UV-vis spectroscopy)."], "ground_state": {"method": "r²SCAN", "program": "dft", "energy_above_hull_meV_per_atom": 0, "band_gap_eV": 1.69, "magnetic_order": "none"}, "notes_on_the_results": {"notes": ["Spin–orbit coupling doesn't change the gap in r²SCAN on this structure, and so is taken not to change HSE06's."]}, "run_times": {"this_property": ["HSE06 single point with band energies (32 atoms, 45 k-points, bands at 6 k-points): 1.7 min on 16 vCPUs (Intel Xeon).", "r²SCAN+SOC single point with band energies (32 atoms, 45 k-points, with a search for the band edges): 5.3 min on 16 vCPUs (AMD EPYC).", "Together these used 1.9 vCPU-hours.", "Of these, the runs added for a study of the band edges with spin–orbit coupling used 85 vCPU-minutes."]}}